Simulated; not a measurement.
{"formula": "SrLaScO4", "space_group": "Cmc2_1", "property": "infrared spectrum", "method": {"name": "r²SCAN, from the harmonic vibrations at Γ and the Born charges", "program": "dft", "known_error": "In our tests of r²SCAN on 200 measured infrared and Raman lines of 41 crystals, half of the frequencies were within 1.6% and nine in ten within 7%, soft ones worst, but no intensity was compared with a measurement."}, "notes": ["By symmetry, the optical modes are 8A2, seen in Raman spectra alone; and 12A1 + 7B1 + 12B2, seen in both Raman and infrared spectra.", "Only a few kinds of bond are examined in naming a mode's motion, so it may also stretch others.", "The lines are at their harmonic, transverse frequencies, and a negative one is imaginary. Stability away from Γ wasn't calculated. Intensities are areas, averaged over directions and for a mole of the formula as it's written. A relative one has the largest as 100, and is null where symmetry forbids the line. Brackets give the direction of the field that is absorbed. Only the main shares of the kinetic energy are given.", "The remaining notes are on the crystal's structure and ground state.", "The gap in r²SCAN is typically 20 to 30% too narrow, by our tests."], "caution": "Some of these results are doubtful; see the notes after them.", "values": {"infrared_active_lines": 31, "strongest_line_cm-1": null, "as_calculated_for_the_unstable_structure": {"strongest_line_cm-1": 266, "its_intensity_km_per_mol": 998, "total_intensity_km_per_mol": 6905, "highest_polar_longitudinal_frequency_cm-1": 739, "lines": [{"frequency_cm-1": -117, "symmetry": "B1 (∥ a)", "relative_intensity": 39, "raman_active": true, "kinetic_energy": "O 74%, La 23%"}, {"frequency_cm-1": -85, "symmetry": "A2", "relative_intensity": null, "raman_active": true, "kinetic_energy": "La 61%, O 39%"}, {"frequency_cm-1": 68, "symmetry": "A2", "relative_intensity": null, "raman_active": true, "kinetic_energy": "O 53%, Sr 45%"}, {"frequency_cm-1": 104, "symmetry": "B1 (∥ a)", "relative_intensity": 20, "raman_active": true, "kinetic_energy": "Sr 56%, O 36%"}, {"frequency_cm-1": 110, "symmetry": "A1 (∥ c)", "relative_intensity": 6, "raman_active": true, "kinetic_energy": "La 60%, Sr 25%"}, {"frequency_cm-1": 119, "symmetry": "A2", "relative_intensity": null, "raman_active": true, "kinetic_energy": "O 52%, Sr 47%"}, {"frequency_cm-1": 125, "symmetry": "A1 (∥ c)", "relative_intensity": 0, "raman_active": true, "kinetic_energy": "Sr 55%, La 35%"}, {"frequency_cm-1": 126, "symmetry": "B2 (∥ b)", "relative_intensity": 0, "raman_active": true, "kinetic_energy": "La 69%, Sr 30%"}, {"frequency_cm-1": 143, "symmetry": "B2 (∥ b)", "relative_intensity": 2, "raman_active": true, "kinetic_energy": "Sr 66%, La 25%"}, {"frequency_cm-1": 154, "symmetry": "B2 (∥ b)", "relative_intensity": 14, "raman_active": true, "kinetic_energy": "La 56%, Sr 23%"}, {"frequency_cm-1": 158, "symmetry": "A2", "relative_intensity": null, "raman_active": true, "kinetic_energy": "O 65%, La 27%"}, {"frequency_cm-1": 175, "symmetry": "B1 (∥ a)", "relative_intensity": 24, "raman_active": true, "kinetic_energy": "O 69%, La 23%"}, {"frequency_cm-1": 177, "symmetry": "A1 (∥ c)", "relative_intensity": 28, "raman_active": true, "kinetic_energy": "Sr 48%, O 35%"}, {"frequency_cm-1": 193, "symmetry": "A1 (∥ c)", "relative_intensity": 22, "raman_active": true, "kinetic_energy": "O 49%, La 26%, Sc 16%"}, {"frequency_cm-1": 193, "symmetry": "B2 (∥ b)", "relative_intensity": 50, "raman_active": true, "kinetic_energy": "Sr 47%, O 38%"}, {"frequency_cm-1": 206, "symmetry": "A2", "relative_intensity": null, "raman_active": true, "kinetic_energy": "O 91%"}, {"frequency_cm-1": 219, "symmetry": "B1 (∥ a)", "relative_intensity": 2, "raman_active": true, "kinetic_energy": "O 79%"}, {"frequency_cm-1": 233, "symmetry": "A1 (∥ c)", "relative_intensity": 0, "raman_active": true, "kinetic_energy": "O 39%, La 27%, Sr 22%"}, {"frequency_cm-1": 255, "symmetry": "A1 (∥ c)", "relative_intensity": 0, "raman_active": true, "kinetic_energy": "Sc 73%"}, {"frequency_cm-1": 258, "symmetry": "A2", "relative_intensity": null, "raman_active": true, "kinetic_energy": "O 95%"}, {"frequency_cm-1": 266, "symmetry": "B2 (∥ b)", "relative_intensity": 100, "raman_active": true, "kinetic_energy": "O 53%, Sc 42%", "motion": "stretches Sc–O"}, {"frequency_cm-1": 278, "symmetry": "A1 (∥ c)", "relative_intensity": 38, "raman_active": true, "kinetic_energy": "O 94%"}, {"frequency_cm-1": 303, "symmetry": "B1 (∥ a)", "relative_intensity": 59, "raman_active": true, "kinetic_energy": "Sc 59%, O 39%"}, {"frequency_cm-1": 308, "symmetry": "A1 (∥ c)", "relative_intensity": 77, "raman_active": true, "kinetic_energy": "O 55%, Sc 42%"}, {"frequency_cm-1": 319, "symmetry": "B2 (∥ b)", "relative_intensity": 16, "raman_active": true, "kinetic_energy": "O 83%, Sc 16%"}, {"frequency_cm-1": 322, "symmetry": "B2 (∥ b)", "relative_intensity": 4, "raman_active": true, "kinetic_energy": "O 90%"}, {"frequency_cm-1": 342, "symmetry": "B1 (∥ a)", "relative_intensity": 0, "raman_active": true, "kinetic_energy": "O 95%"}, {"frequency_cm-1": 351, "symmetry": "A1 (∥ c)", "relative_intensity": 12, "raman_active": true, "kinetic_energy": "O 91%"}, {"frequency_cm-1": 391, "symmetry": "A1 (∥ c)", "relative_intensity": 5, "raman_active": true, "kinetic_energy": "O 99%", "motion": "stretches Sc–O"}, {"frequency_cm-1": 420, "symmetry": "A2", "relative_intensity": null, "raman_active": true, "kinetic_energy": "Sc 89%"}, {"frequency_cm-1": 422, "symmetry": "B2 (∥ b)", "relative_intensity": 2, "raman_active": true, "kinetic_energy": "O 85%"}, {"frequency_cm-1": 433, "symmetry": "B2 (∥ b)", "relative_intensity": 6, "raman_active": true, "kinetic_energy": "Sc 73%, O 23%"}, {"frequency_cm-1": 494, "symmetry": "B2 (∥ b)", "relative_intensity": 44, "raman_active": true, "kinetic_energy": "O 98%", "motion": "stretches Sc–O"}, {"frequency_cm-1": 507, "symmetry": "B2 (∥ b)", "relative_intensity": 0, "raman_active": true, "kinetic_energy": "O 94%"}, {"frequency_cm-1": 535, "symmetry": "A1 (∥ c)", "relative_intensity": 0, "raman_active": true, "kinetic_energy": "O 94%", "motion": "stretches Sc–O"}, {"frequency_cm-1": 550, "symmetry": "B1 (∥ a)", "relative_intensity": 65, "raman_active": true, "kinetic_energy": "O 89%", "motion": "stretches Sc–O"}, {"frequency_cm-1": 556, "symmetry": "A2", "relative_intensity": null, "raman_active": true, "kinetic_energy": "O 100%", "motion": "stretches Sc–O"}, {"frequency_cm-1": 571, "symmetry": "A1 (∥ c)", "relative_intensity": 57, "raman_active": true, "kinetic_energy": "O 92%", "motion": "stretches Sc–O"}, {"frequency_cm-1": 739, "symmetry": "B2 (∥ b)", "relative_intensity": 0, "raman_active": true, "kinetic_energy": "O 100%", "motion": "stretches Sc–O"}]}}, "structure": {"cell": {"a": 5.686, "b": 12.434, "c": 5.841}, "sites": [["Sr", "4a", 0, 0.1052, 0], ["La", "4a", 0, 0.3916, 0.0285], ["Sc", "4a", 0, 0.2463, 0.5162], ["O", "4a", 0, 0.0832, 0.5735], ["O", "4a", 0, 0.4274, 0.4333], ["O", "8b", 0.2462, 0.2704, 0.7685]], "relaxed_in": "r²SCAN", "starting_structure": "a calculated one from the Materials Project"}, "ground_state": {"method": "r²SCAN", "program": "dft", "energy_above_hull_meV_per_atom": 33, "magnetic_order": "none"}, "notes_on_the_results": {"notes": ["No line or strength counts as a value, since the structure is unstable.", "The Born charges, as means over directions and each element's atoms, are 2.42 for Sr, 4.11 for La, 3.92 for Sc and −2.61 for O. A line's dipole needn't follow from the mean Born charges, since their principal values run from −3.76 to −1.73 for O.", "An imaginary frequency means that in r²SCAN the crystal would distort along that vibration. Moving the atoms along the vibration at 117i cm⁻¹ would lower the space group to Cc."]}, "run_times": {"this_property": ["r²SCAN DFPT Γ-point phonons, permittivity and Born charges with their ground state (14 atoms, 48 k-points, further k-points of its own for the field's response): 39 s on 16 vCPUs (Intel Xeon)."]}}